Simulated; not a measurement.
{"series": "Ions by the loss of O from ZrO(OH)ₙ, in the gas", "what_changes": "the number of OH ligands, n", "about": "These values are gathered from the members' own records, and the series may have further members that aren't given here. A pair of members is compared in the methods that have both. The methods disagree on it if two put it in opposite orders, each by more than any stated margin, and it's otherwise too close to tell if one is within that margin. Signs are counted likewise. A percentage is null where the mean size is within the margin. Agreement between methods doesn't show that they're right.", "quantities": [{"quantity": "the threshold at 0 K of dissociative attachment, with the electron on what is lost, in eV", "methods_and_checks": ["A threshold is the least energy that an electron has to bring for the parts at rest, with no barrier or resonance calculated, and a negative one means that the step gives out energy. Single points in PySCF, in a triple-zeta basis with diffuse functions (quadruple zeta for CCSD(T)), on ωB97X-D3(BJ) structures, with a shared spin–orbit shift and, unless the value is vertical, zero-point energy. A member may never have been made. Each ion has the lowest form that any start reached. Other isomers weren't searched for, and may lie lower. Thresholds of attachment aren't checked against measurements."], "members": [{"member": "e⁻ + ZrO → Zr + O⁻", "note": "The methods disagree on the spin of ZrO: the triplet is lower in PBE0-D3(BJ) and r²SCAN-D4, by up to 0.09 eV. The relaxed ZrO is taken as the singlet in every method. In ωB97M-V, ZrO is a mixture of spins (⟨S²⟩ is 0.49, against 0.00 for a pure singlet), and no energy is corrected for that. Its own record has more doubts.", "ωB97M-V": 6.13, "PBE0-D3(BJ)": 6.39, "r²SCAN-D4": 6.46, "B2GP-PLYP-D3(BJ)": 6.47, "CCSD(T)": 6.44}, {"member": "e⁻ + ZrO(OH) → Zr(OH) + O⁻", "note": "In the reference determinant of B2GP-PLYP-D3(BJ), Zr(OH) is a mixture of spins (⟨S²⟩ is 0.98, against 0.75 for a pure doublet), which makes B2GP-PLYP-D3(BJ) less sure.", "ωB97M-V": 6.05, "PBE0-D3(BJ)": 6.36, "r²SCAN-D4": 6.45, "B2GP-PLYP-D3(BJ)": 6.47, "CCSD(T)": 6.26}, {"member": "e⁻ + ZrO(OH)2 → Zr(OH)2 + O⁻", "note": "The methods disagree on the spin of Zr(OH)2: the singlet is lower in ωB97M-V, by up to 0.05 eV. The relaxed Zr(OH)2 is taken as the triplet in every method.", "ωB97M-V": 6.04, "PBE0-D3(BJ)": 5.94, "r²SCAN-D4": 6.01, "B2GP-PLYP-D3(BJ)": 6.22, "CCSD(T)": 6.21}], "agreement": {"margin": 0.05, "all methods": {"on_each_member's_sign": {"agree": 3, "disagree": 0}, "on_each_pair's_order": {"agree": 1, "disagree": 0, "too_close_to_tell": 2}}, "PBE0-D3(BJ) against ωB97M-V": {"on_each_member's_sign": {"agree": 3, "disagree": 0}, "on_each_pair's_order": {"agree": 1, "disagree": 0, "too_close_to_tell": 2}, "mean_difference": 0.157, "mean_absolute_difference_as_percent_of_the_mean_size": 3.7, "mean_absolute_difference_in_changes_between_members_as_percent_of_their_mean_size": 455.6}, "r²SCAN-D4 against ωB97M-V": {"on_each_member's_sign": {"agree": 3, "disagree": 0}, "on_each_pair's_order": {"agree": 1, "disagree": 0, "too_close_to_tell": 2}, "mean_difference": 0.233, "mean_absolute_difference_as_percent_of_the_mean_size": 4.2, "mean_absolute_difference_in_changes_between_members_as_percent_of_their_mean_size": 477.8}, "B2GP-PLYP-D3(BJ) against ωB97M-V": {"on_each_member's_sign": {"agree": 3, "disagree": 0}, "on_each_pair's_order": {"agree": 1, "disagree": 0, "too_close_to_tell": 2}, "mean_difference": 0.313, "mean_absolute_difference_as_percent_of_the_mean_size": 5.2, "mean_absolute_difference_in_changes_between_members_as_percent_of_their_mean_size": 266.7}, "CCSD(T) against ωB97M-V": {"on_each_member's_sign": {"agree": 3, "disagree": 0}, "on_each_pair's_order": {"agree": 2, "disagree": 0, "too_close_to_tell": 1}, "mean_difference": 0.23, "mean_absolute_difference_as_percent_of_the_mean_size": 3.8, "mean_absolute_difference_in_changes_between_members_as_percent_of_their_mean_size": 155.6}}}, {"quantity": "the threshold at 0 K of dissociative ionisation, in eV", "methods_and_checks": ["A threshold is the least energy that an electron has to bring for the parts at rest, with no barrier or resonance calculated, and a negative one means that the step gives out energy. Single points in PySCF, in a triple-zeta basis with diffuse functions (quadruple zeta for CCSD(T)), on ωB97X-D3(BJ) structures, with a shared spin–orbit shift and, unless the value is vertical, zero-point energy. A member may never have been made. Each ion has the lowest form that any start reached. Other isomers weren't searched for, and may lie lower. The check that follows covers only the members that are marked as within it. On 16 measured thresholds of dissociative ionisation (of halomethanes, three hydrides and three carbonyls), ωB97M-V is off by a mean of 0.25 eV (2.1%), which passes the limit of 3% that was set beforehand, as do its trends."], "members": [{"member": "e⁻ + ZrO → Zr⁺ + O + 2 e⁻", "note": "The methods disagree on the spin of ZrO: the triplet is lower in PBE0-D3(BJ) and r²SCAN-D4, by up to 0.09 eV. The relaxed ZrO is taken as the singlet in every method. CCSD(T) is unsure, since its triples move it by 0.78 eV for this value. Its own record has more doubts.", "ωB97M-V": 14.16, "PBE0-D3(BJ)": 14.08, "r²SCAN-D4": 14.31, "B2GP-PLYP-D3(BJ)": 14.36, "CCSD(T)": 14.46}, {"member": "e⁻ + ZrO(OH) → Zr(OH)⁺ + O + 2 e⁻", "ωB97M-V": 13.73, "PBE0-D3(BJ)": 13.72, "r²SCAN-D4": 13.94, "B2GP-PLYP-D3(BJ)": 13.97, "CCSD(T)": 14.0}, {"member": "e⁻ + ZrO(OH)2 → Zr(OH)2⁺ + O + 2 e⁻", "ωB97M-V": 13.56, "PBE0-D3(BJ)": 13.43, "r²SCAN-D4": 13.6, "B2GP-PLYP-D3(BJ)": 13.71, "CCSD(T)": 13.75}], "agreement": {"margin": 0.05, "all methods": {"on_each_member's_sign": {"agree": 3, "disagree": 0}, "on_each_pair's_order": {"agree": 3, "disagree": 0}}, "PBE0-D3(BJ) against ωB97M-V": {"on_each_member's_sign": {"agree": 3, "disagree": 0}, "on_each_pair's_order": {"agree": 3, "disagree": 0}, "mean_difference": -0.0733, "mean_absolute_difference_as_percent_of_the_mean_size": 0.5, "mean_absolute_difference_in_changes_between_members_as_percent_of_their_mean_size": 20.0}, "r²SCAN-D4 against ωB97M-V": {"on_each_member's_sign": {"agree": 3, "disagree": 0}, "on_each_pair's_order": {"agree": 3, "disagree": 0}, "mean_difference": 0.133, "mean_absolute_difference_as_percent_of_the_mean_size": 1.0, "mean_absolute_difference_in_changes_between_members_as_percent_of_their_mean_size": 28.3}, "B2GP-PLYP-D3(BJ) against ωB97M-V": {"on_each_member's_sign": {"agree": 3, "disagree": 0}, "on_each_pair's_order": {"agree": 3, "disagree": 0}, "mean_difference": 0.197, "mean_absolute_difference_as_percent_of_the_mean_size": 1.4, "mean_absolute_difference_in_changes_between_members_as_percent_of_their_mean_size": 15.0}, "CCSD(T) against ωB97M-V": {"on_each_member's_sign": {"agree": 3, "disagree": 0}, "on_each_pair's_order": {"agree": 3, "disagree": 0}, "mean_difference": 0.253, "mean_absolute_difference_as_percent_of_the_mean_size": 1.8, "mean_absolute_difference_in_changes_between_members_as_percent_of_their_mean_size": 18.3}}}, {"quantity": "the threshold at 0 K of dissociative attachment, with the electron on what remains, in eV", "methods_and_checks": ["A threshold is the least energy that an electron has to bring for the parts at rest, with no barrier or resonance calculated, and a negative one means that the step gives out energy. Single points in PySCF, in a triple-zeta basis with diffuse functions (quadruple zeta for CCSD(T)), on ωB97X-D3(BJ) structures, with a shared spin–orbit shift and, unless the value is vertical, zero-point energy. A member may never have been made. Each ion has the lowest form that any start reached. Other isomers weren't searched for, and may lie lower. Thresholds of attachment aren't checked against measurements."], "members": [{"member": "e⁻ + ZrO → Zr⁻ + O", "note": "The methods disagree on the spin of ZrO: the triplet is lower in PBE0-D3(BJ) and r²SCAN-D4, by up to 0.09 eV. The relaxed ZrO is taken as the singlet in every method. In ωB97M-V, ZrO is a mixture of spins (⟨S²⟩ is 0.49, against 0.00 for a pure singlet), and no energy is corrected for that. Its own record has more doubts.", "ωB97M-V": 7.31, "PBE0-D3(BJ)": 7.15, "r²SCAN-D4": 7.28, "B2GP-PLYP-D3(BJ)": 7.65, "CCSD(T)": 7.52}, {"member": "e⁻ + ZrO(OH) → Zr(OH)⁻ + O", "note": "In the reference determinant of B2GP-PLYP-D3(BJ), Zr(OH)⁻ is a mixture of spins (⟨S²⟩ is 2.21, against 2.00 for a pure triplet), which makes B2GP-PLYP-D3(BJ) less sure.", "ωB97M-V": 7.08, "PBE0-D3(BJ)": 7.1, "r²SCAN-D4": 7.33, "B2GP-PLYP-D3(BJ)": 7.47, "CCSD(T)": 7.22}, {"member": "e⁻ + ZrO(OH)2 → Zr(OH)2⁻ + O", "ωB97M-V": 6.86, "PBE0-D3(BJ)": 6.86, "r²SCAN-D4": 7.09, "B2GP-PLYP-D3(BJ)": 7.01, "CCSD(T)": 6.87}], "agreement": {"margin": 0.05, "all methods": {"on_each_member's_sign": {"agree": 3, "disagree": 0}, "on_each_pair's_order": {"agree": 2, "disagree": 0, "too_close_to_tell": 1}}, "PBE0-D3(BJ) against ωB97M-V": {"on_each_member's_sign": {"agree": 3, "disagree": 0}, "on_each_pair's_order": {"agree": 2, "disagree": 0, "too_close_to_tell": 1}, "mean_difference": -0.0467, "mean_absolute_difference_as_percent_of_the_mean_size": 0.8, "mean_absolute_difference_in_changes_between_members_as_percent_of_their_mean_size": 40.0}, "r²SCAN-D4 against ωB97M-V": {"on_each_member's_sign": {"agree": 3, "disagree": 0}, "on_each_pair's_order": {"agree": 2, "disagree": 0, "too_close_to_tell": 1}, "mean_difference": 0.15, "mean_absolute_difference_as_percent_of_the_mean_size": 2.4, "mean_absolute_difference_in_changes_between_members_as_percent_of_their_mean_size": 62.2}, "B2GP-PLYP-D3(BJ) against ωB97M-V": {"on_each_member's_sign": {"agree": 3, "disagree": 0}, "on_each_pair's_order": {"agree": 3, "disagree": 0}, "mean_difference": 0.293, "mean_absolute_difference_as_percent_of_the_mean_size": 4.1, "mean_absolute_difference_in_changes_between_members_as_percent_of_their_mean_size": 53.3}, "CCSD(T) against ωB97M-V": {"on_each_member's_sign": {"agree": 3, "disagree": 0}, "on_each_pair's_order": {"agree": 3, "disagree": 0}, "mean_difference": 0.12, "mean_absolute_difference_as_percent_of_the_mean_size": 1.7, "mean_absolute_difference_in_changes_between_members_as_percent_of_their_mean_size": 44.4}}}]}